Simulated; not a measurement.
{"formula": "BaAl4O7", "space_group": "Pnma", "property": "core-level shift in X-ray photoemission", "of": {"line": "Ba 3d", "reference": "barium, in space group 229"}, "method": {"name": "r²SCAN without spin–orbit coupling, with a core electron taken out of one atom in a supercell of 96 atoms, and the valence electrons relaxed (ΔSCF). Our own script subtracts the reference crystal's result", "program": "VASP 6.6.1, with our DFT code and pydefect 0.10.1 for a charged supercell's images", "known_error": "In our tests on 16 lines of oxides with a gap, 11 shifts were 0.4 to 1.5 eV above the measured ones, by 1.1 on average, and the others, which were Ti's and those of the narrow-gap Bi₂O₂Se, were up to 0.8 below them."}, "notes": ["The hole leaves the supercell charged. The screening part includes a correction of +0.66 eV for its periodic images, with the electrons' permittivity of 2.8 that our DFT code gives in r²SCAN.", "Counted from the valence band's top, as the known error's measurements of such crystals are too, a shift tells as much of that top as of the atom's charge. Counted from the Fermi level, as most spectra are, the line would lie higher by up to that top's real distance from the conduction band. The top is r²SCAN's, whose error differs between kinds of state, so a small shift between two crystals with unlike tops may be the functional's.", "A positive shift is a higher binding energy than the reference's. The initial-state part is from the level's depth in the ground state, and the screening part is positive where the hole is screened less well than in the reference. Satellites, vibrations and surfaces are left out.", "The level's depth is from the crystal's own cell, and the screening part from two runs of the supercell with the same settings, with the hole and without. There the hole's atom is a species of its own, and the others may have softer PAW files.", "The reference was calculated at its measured structure.", "The remaining notes are on the crystal's structure and ground state.", "The gap in r²SCAN is typically 20 to 30% too narrow, by our tests."], "caution": "The crystal's structure or ground state is in some doubt; see the notes after the results.", "values": {"binding_energy_from_the_valence_band_top_eV": 778.95, "binding_energy_shift_eV": -1.55, "initial_state_part_eV": -3.97, "screening_part_eV": 2.42, "counted_from": "the valence band's top", "reference_counted_from": "the Fermi level"}, "structure": {"cell": {"a": 10.263, "b": 12.891, "c": 4.898}, "sites": [["Ba", "4c", 0.1663, 0.25, 0.2266], ["Al", "8d", 0.0922, 0.6319, 0.2937], ["Al", "8d", 0.1569, 0.0016, 0.7997], ["O", "4c", 0.3384, 0.25, 0.7082], ["O", "8d", 0.0693, 0.1162, 0.8025], ["O", "8d", 0.1097, 0.6134, 0.6454], ["O", "8d", 0.1899, 0.5312, 0.1453]], "relaxed_in": "r²SCAN", "starting_structure": "a calculated one from the Materials Project"}, "ground_state": {"method": "r²SCAN", "program": "our DFT code", "energy_above_hull_meV_per_atom": 40, "magnetic_order": "none"}, "notes_on_the_results": {"notes": ["The remaining notes are on the crystal's structure and ground state.", "The crystal's relaxation began in space group Pmc2_1 with 48 atoms in the primitive cell, and ended within 0.03 Å of the higher symmetry of space group Pnma.", "Another structure of this formula, one built by analogy with a form of SrAl₄O₇, in space group C2/c, lies 23 meV per atom below the crystal."]}, "run_times": {"this_property": ["Our DFT code, r²SCAN DFPT permittivity and Born charges with their ground state (48 atoms, 16 k-points): 1.9 min on 16 vCPUs (AMD EPYC).", "pydefect, image-charge correction: 2 s on 4 vCPUs (Intel Xeon).", "Its runs, timed or not, include those on its reference."]}}